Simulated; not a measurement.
{"material": "amorphous As₃₈Se₃₆Te₂₆", "nominal_atomic_percent": {"As": 38.0, "Se": 36.0, "Te": 26.0}, "how_its_cells_were_made": "A learned potential (a NEP) cooled 6 melts of about 100 atoms (starting temperature 1200 K) at 0.7 K/ps, under 0.3 GPa, and another, PET-MAD, annealed them. VASP, in r²SCAN+rVV10 without spin, then relaxed each glass's atoms and volume at 0 K. The melts were cooled under a load, which was chosen to bring six trial glasses near their measured densities. So fast a quench leaves more disorder than a real glass has, and the composition may really crystallise or unmix.", "cells": 6, "density": {"method": "The volume that VASP's r²SCAN+rVV10 gave after the learned potential's quench.", "known_error": "It was about 4% under the measured density in 32 chalcogenide glasses and films.", "g_per_cm3": 4.83}, "thermal_conductivity": {"method": "Calculated by the harmonic theory of Allen and Feldman, in r²SCAN+rVV10 without spin, by our plane-wave PAW DFT code. That relaxed each cell's atoms again at its volume, to 0.003 eV/Å, and found its force constants by perturbation theory, at 300 eV and Γ. They were interpolated to 4×4×4 wavevectors, with the long-ranged forces of the Born charges. Those forces are left out in cells 2 and 3, and the levels there are smeared by 0.05 eV. A mode's diffusivity sums its couplings to the others by the heat flux, and we gave that sum's delta function a Gaussian's standard deviation of 0.34 meV, which is four spacings of the lower half of the modes. The modes have Bose–Einstein statistics, and the structure is frozen at every temperature. Anharmonicity, the long free paths of sound waves, any electrons' heat and a film's interfaces are left out.", "known_error": "It usually reads low, and it failed its check on changes. For about 35 chalcogenide glasses and films at room temperature, it gave a median of about 0.75 of the measured value, and 0.6 to 1.15 for eight in ten. Most bulk selenides read about 0.7, as did Ge₂Sb₂Te₅, the best-measured film, while one laboratory's films and two Te-rich glasses mostly read high. It followed the changes among bulk Ge–Ga–Se glasses, but among like tellurides it did worse than assuming none. Other temperatures are unchecked, and many such glasses soften or crystallise below 600 K.", "numerical_tests": "In tests on about ten chalcogenide cells, another k-point moved the value at 300 K by up to 4%, and the recommended 500 eV by about 1% at most. Leaving out the Born charges' forces lowered it by 2 to 6%. VASP's force constants, with our own sum, gave 7% more in one cell. Twice the atoms moved GeSe₂'s by −1 ± 3%.", "cautions": ["Some of these results are doubtful; see the notes after them."], "at_300_k_w_per_m_k": 0.133, "its_standard_error_over_the_cells": 0.002, "by_cell_at_300_k_w_per_m_k": {"1": 0.132, "2": 0.137, "3": 0.13, "4": 0.137, "5": 0.136, "6": 0.128}, "thermal_diffusivity_at_300_k_mm2_per_s": 0.104, "by_temperature_w_per_m_k": {"100 K": 0.123, "150 K": 0.129, "200 K": 0.131, "250 K": 0.133, "300 K": 0.133, "400 K": 0.134, "500 K": 0.134, "600 K": 0.134}, "notes_on_the_results": {"cautions": ["In cells 1, 2 and 3, some interpolated modes away from Γ are imaginary, and are left out.", "Cell 3: Its response to a field was very uneven, or off by over 10% by the program's estimate, so it was run again without the field."]}}, "minimum_thermal_conductivity": {"method": "Cahill and Pohl's formula, for comparison, with the speeds of sound from Voigt's averages of VASP's r²SCAN+rVV10 elastic constants. For those a learned potential proposed how the ions follow a strain.", "known_error": "It reads high. For about 35 chalcogenides, the value at 300 K was a median 1.3 times the measured one, and 1.1 to 2.1 for eight in ten. Such cells' Young's moduli average about 14% under the measured ones, so the speeds are probably a little low.", "longitudinal_and_transverse_speeds_km_per_s": [2.15, 1.13], "at_300_k_w_per_m_k": 0.25, "at_high_temperature_w_per_m_k": 0.25}, "thermodynamics": {"method": "Our harmonic sums over the same r²SCAN+rVV10 modes of our DFT code, at constant volume.", "known_error": "They weren't checked against measurements. They leave out anharmonicity, expansion, the glass transition and the configurational entropy.", "heat_capacity_j_per_g_k": {"100 K": 0.204, "150 K": 0.237, "200 K": 0.253, "250 K": 0.261, "300 K": 0.265, "400 K": 0.27, "500 K": 0.272, "600 K": 0.274}, "vibrational_entropy_at_300_k_j_per_k_and_mole_of_atoms": 44.3, "zero_point_energy_mev_per_atom": 23.6}, "vibrations": {"method": "Our sums over the same harmonic r²SCAN+rVV10 modes and Allen–Feldman diffusivities of our DFT code, with the cells pooled. A participation ratio is 1 where all atoms share a mode's energy equally.", "known_error": "They weren't checked against measurements. In four cells of various glasses, VASP's wavenumbers agreed within about 5 cm⁻¹ (root mean square). So small a cell describes the lowest band poorly, and overstates a localised mode's participation ratio.", "columns": ["per cent of the modes", "their mean diffusivity in mm²/s", "per cent of the conductivity at 300 K", "their mean participation ratio at Γ", "per cent of the infrared intensity at Γ, by the Born charges of cells 1, 4, 5 and 6"], "by_wavenumber_per_cm": {"0 to 20": [3.5, 0.394, 14.0, 0.4, 0.5], "20 to 40": [10.5, 0.251, 26.4, 0.46, 1.6], "40 to 60": [12.5, 0.18, 22.4, 0.45, 3.8], "60 to 80": [12.0, 0.135, 16.2, 0.44, 4.8], "80 to 100": [10.1, 0.085, 8.4, 0.36, 8.1], "100 to 120": [7.3, 0.056, 4.0, 0.27, 6.0], "120 to 140": [4.1, 0.031, 1.2, 0.15, 6.0], "140 to 160": [3.0, 0.026, 0.8, 0.09, 5.8], "160 to 180": [3.7, 0.016, 0.6, 0.07, 8.3], "180 to 200": [5.8, 0.02, 1.1, 0.1, 13.4], "200 to 220": [8.0, 0.024, 1.8, 0.13, 17.8], "220 to 240": [8.0, 0.023, 1.7, 0.15, 13.0], "240 to 260": [7.2, 0.016, 1.0, 0.12, 7.3], "260 to 280": [3.9, 0.012, 0.4, 0.09, 3.4], "280 to 300": [0.2, 0.001, 0.0, 0.03, 0.1]}}, "dielectric_response": {"method": "Perturbation theory in r²SCAN+rVV10 by our DFT code, on one shifted k-point, with the ions' part from the harmonic modes at Γ. One soft mode can dominate that part in a cell, so these are medians over cells 1, 4, 5 and 6.", "known_error": "These weren't checked against measurements, and defect levels in a quenched cell's gap can inflate them. In 99 chalcogenide cells the electronic constant was a median 6% above that of a method in VASP, and the static one 9%. In cells 1, 4, 5 and 6, the program warned that the k-points may be too few for this response.", "electronic_dielectric_constant": 10.7, "static_dielectric_constant": 16.9, "mean_born_charges_e": {"As": 1.45, "Se": -1.32, "Te": -0.38}}, "run_times": ["r²SCAN+rVV10 relaxation, perturbation theory with a field and Allen–Feldman sums in our DFT code, 5 runs (100 atoms): 1,163 to 1,345 s each on 16 vCPUs (AMD EPYC).", "r²SCAN+rVV10 relaxation, perturbation theory and Allen–Feldman sums in our DFT code, 2 runs (100 atoms): 1,067 to 1,160 s each on 16 vCPUs (AMD EPYC)."]}